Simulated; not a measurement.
{"fragment": "cyclo[C(CHCH)CH(O)CHCHCH]", "formula": "C7H6O", "face": "Rh(100)", "about": "Part of a network of reactions for the thermal atomic layer deposition of Rh on itself. The slab was cut from the crystal at rev-vdW-DF2's lattice (a = 3.811 Å), and is 7.6 Å thick, with its lowest 60% of atoms held. In rev-vdW-DF2 its surface energy is 14% above that of the lowest face that was tried, (111). In rev-vdW-DF2's tests of this slab with Cl, CO and an adatom, a finer k-mesh than the energies' moved an energy of adsorption by up to 0.01 eV (0.6%), a wider cell (where the site was the same) by 0.007 eV (0.4%), and more held layers by 0.02 eV (1.1%), where the percentages are of those energies' mean size.", "method": "Plane-wave PAW DFT. rev-vdW-DF2 made the structures and vibrations, from starts that learned potentials proposed, and r²SCAN+rVV10, optB88-vdW and RPBE are single points on those structures. optB88-vdW is close kin to rev-vdW-DF2, so their agreement shows little, and RPBE has no dispersion, so it binds large fragments too weakly. A star marks what is adsorbed. Each fragment is alone in its cell on a clean face, where a film that grows is crowded and rough. Energies are electronic, with no zero-point energy unless they say so. The slab is Rh80, with its lowest 48 atoms held, in a cell of 1.16 nm² by 25 Å, with a dipole correction. Its k-mesh is 2×2 shifted for structures and 3×3 for energies, which are extrapolated from a Gaussian smearing of 0.2 eV. Each energy had a search for lower electronic states. rev-vdW-DF2's also tested for a magnet, and the other methods have spin only where it found one. Free molecules and solids were relaxed in rev-vdW-DF2 too, in cells and meshes of their own, and each method has one cutoff for them and the slab. Atoms count as bonded within 1.22 times the sum of their covalent radii plus 0.1 Å, and hollows of different stacking aren't told apart. Wavenumbers are with the slab held still, so by the reduced mass the stretch of a bond to one of its atoms is too low, by up to about half where that atom is much the lighter.", "search": "The learned potential PET-MAD relaxed 112 starts, which were made by docking it at random sites. It then tried 96 changes to the lowest. Another learned potential relaxed 144 more starts. DFT relaxed 3 of the proposed structures.", "known_errors": ["Against 9 binding energies of H, O and small molecules on Ru, Rh and Ir, derived from measurements, the mean absolute error was 0.33 eV (29% of the mean size) in rev-vdW-DF2, 0.49 (43%) in r²SCAN+rVV10, 0.33 (29%) in optB88-vdW and 0.29 (25%) in RPBE. In rev-vdW-DF2, all of them were too strong. RPBE's error is mostly that of NH₃ and two alkanes, which it binds too weakly or not at all. In rev-vdW-DF2, 7 differences between them of over 0.2 eV (0.61 on average) were 25% off, and 100% had the right sign. So rev-vdW-DF2 missed our pass mark (0.2 eV and 25%, with differences under 50% off and 85% right in sign). Trends between faces are barely tested. No measured case had a halogen, a precursor or a large ligand, or was on Mo or a compound.", "A random 75 early fragments were searched again, about three times as hard and from another seed. In rev-vdW-DF2 that found a state over 0.1 eV lower (3% of a mean formation energy) in 6 of them, by at most 0.8 eV. The larger ones among them had had about 50 to 65 starts on PET-MAD, where later ones have 112."], "first_starts_that_became_something_else_on_PET-MAD": {"cyclo[C(CHCH)C(O)CHCHCH]* + H*": 16, "cyclo[C(CHCH)CCHCHCH(O)]* + H*": 5, "cyclo[C(CHCH)CH(O)CHCCH]* + H*": 2, "cyclo[C(CHCH)CH(O)CCHCH]* + H*": 2, "others": 16}, "formation_energy_eV": {"reaction": "7 CH4(g) + H2O(g) → cyclo[C(CHCH)CH(O)CHCHCH]* + 12 H2(g)", "rev-vdW-DF2": 6.27, "r²SCAN+rVV10": 6.86, "optB88-vdW": 6.33, "RPBE": 9.39, "range": "3.12 eV, 43% of their mean size (0.59 eV without RPBE)", "signs": "agree"}, "in_rev-vdW-DF2": {"bonded": "C to 2 Rh (×2); C to 1 Rh (×4); O to 2 Rh", "bonds_to_the_slab_Å": {"C1–Rh(s)": [2.03, 2.08], "C3–Rh(s)": [2.31], "C5–Rh(s)": [2.33, 2.5], "C6–Rh(s)": [2.09], "C8–Rh(s)": [2.24], "C10–Rh(s)": [2.14], "O14–Rh(s)": [2.04, 2.16]}, "own_bonds_Å": {"C1–C3": 1.45, "C3–C5": 1.44, "C5–C6": 1.45, "C6–C8": 1.48, "C8–C10": 1.43, "C5–C12": 1.52, "C10–C12": 1.52, "C12–O14": 1.43}, "bader_charge_e": -0.79, "bader_charges_e": {"C1": -0.23, "C3": -0.07, "C5": -0.1, "C6": -0.09, "C8": -0.09, "C10": -0.1, "C12": 0.49, "O14": -0.92}, "work_function_eV": {"clean": 5.37, "with_it": 4.48}, "d_band_centre_of_the_bonded_atoms_when_clean_eV": -1.69, "largest_move_of_a_slab_atom_Å": 0.2, "wavenumbers_cm-1": "90 122 196 288 310 323 358 380 412 443 520 539 561 576 642 682 723 772 784 798 852 897 929 946 1005 1016 1041 1097 1146 1182 1214 1243 1276 1306 1352 1389 2843 2941 2976 3056 3068 3081", "poses_and_their_eV_above_it_on_the_structures_mesh": [["C to 2 Rh (×2); C to 1 Rh (×4); O to 2 Rh", 0.0], ["C to 2 Rh; C to 1 Rh (×5); O to 1 Rh", 0.22]], "structure_Å": "C1 0.00 0.00 1.60; H2 0.10 -0.83 2.32; C3 0.48 1.30 2.04; H4 1.34 1.29 2.73; C5 -0.30 2.51 2.05; C6 -1.73 2.74 2.07; H7 -2.46 2.02 2.46; C8 -1.94 4.20 2.17; H9 -2.88 4.62 2.52; C10 -0.68 4.88 2.22; H11 -0.56 5.85 2.69; C12 0.40 3.82 2.41; H13 0.71 3.80 3.48; O14 1.59 3.94 1.63; Rh(s) -1.34 -0.28 0.10; Rh(s) 1.34 -0.32 0.05; Rh(s) 1.36 2.35 0.19; Rh(s) -1.44 2.43 0.03; Rh(s) -1.37 5.12 0.20; Rh(s) 1.36 5.20 0.04"}, "run_times": ["a search for a fragment's poses with the learned potential PET-MAD (94 atoms): 1,062 s on 16 vCPUs (AMD EPYC).", "relaxations with a learned potential, and not DFT (94 atoms): 28 s on one shared H100.", "rev-vdW-DF2 relaxation of a slab, 4 runs (80 to 94 atoms): 67 to 165 s each on 16 vCPUs (AMD EPYC, Intel Xeon).", "rev-vdW-DF2 single point on a slab, with a search for lower electronic states, 3 runs (80 to 94 atoms): 36 to 833 s each on 16 vCPUs (AMD EPYC, Intel Xeon).", "r²SCAN+rVV10 single point on a slab, with a search for lower electronic states, 2 runs (80 to 94 atoms): 157 to 203 s each on 16 vCPUs (AMD EPYC).", "optB88-vdW single point on a slab, with a search for lower electronic states, 2 runs (80 to 94 atoms): 82 to 129 s each on 16 vCPUs (AMD EPYC, Intel Xeon).", "RPBE single point on a slab, with a search for lower electronic states, 2 runs (80 to 94 atoms): 55 to 153 s each on 16 vCPUs (AMD EPYC, Intel Xeon).", "rev-vdW-DF2 force constants of an adsorbate by finite differences in the DFT code, 3 runs (94 atoms): 702 to 1,233 s each on 16 vCPUs (AMD EPYC, Intel Xeon)."]}